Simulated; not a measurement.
{"title": "On Ru(0001) with an adatom, one Ru atom takes 2 acac", "sort": "ligands on a metal's adatom", "process": "A model of a step in thermal atomic layer etching. Materials and reagents are varied systematically, so this pair needn't be a known or workable etch.", "surface": "Ru(0001) with an adatom. The reacting atom is the added Ru. It starts with 3 Ru as neighbours.", "notation": "Each energy is that of its equation's right side less the left, so it's negative where energy is released. What isn't in square brackets is a gas. acac is acetylacetonate.", "series": [{"series": "On metals with an adatom, a metal atom takes 2 acac", "what_changes": "the surface", "here": "Ru(0001) with an adatom"}, {"series": "On Ru(0001) with an adatom, one Ru atom takes 2 of an anionic ligand", "what_changes": "the ligand", "here": "acac"}, {"series": "On Ru(0001) with an adatom, one Ru atom takes one acac after another", "what_changes": "their number", "here": 2}], "method": {"slab": "The slab was cut from the crystal at r²SCAN+rVV10's lattice, with 3 atomic layers, of which the lowest is held at the bulk's places. One further atom sits where the crystal would go on. For this record DFT relaxed all but the 25 held atoms of the slab's 76 (Ru₇₆), in a periodic cell of 13.49 by 13.49 Å at 60° (1.57 nm²) that is 25 Å high.", "dft": "Plane-wave PAW DFT in our DFT code, with a cutoff of 570 eV (around which the plane waves fade out), a 3×3 mesh of k-points centred on Γ, Gaussian smearing of 0.1 eV and a dipole correction. Each gas is one molecule in a box, at the same cutoff. Structures were converged on r²SCAN+rVV10's own forces, to 0.03 eV/Å unless a doubt says otherwise, by our optimiser, in which a learned potential only chooses the next point. Each energy is then a single point with a search for lower electronic states, magnetic ones included. The values in rev-vdW-DF2 and RPBE are such single points on r²SCAN+rVV10's structures, and not those methods' own minima or saddles. RPBE has no dispersion term, so can put a state that dispersion binds, as it does a large adsorbed molecule, far too high.", "search": "Each changed surface was searched with the potential PET-MAD-S 1.6, learned from r²SCAN without spin, with D3(BJ) added, in 144 to 192 relaxations from random starts, short hot dynamics and ligands placed anew. The lowest forms were then annealed and ranked again by a second learned potential, for further starts. Only forms in which every ligand is whole and bonded to the reacting atom, and no other metal atom has moved by over 1.6 Å, were counted. Each ligand also had to be no more than 0.3 Å further from the adatom than from the terrace. Molecules' shapes and spins were searched with the learned potential OrbMol-v2. DFT relaxed the lowest one or few of each, and its own lowest is given. A lower form may exist.", "crystal": "The bulk crystal is Ru in the space group P6_3/mmc, relaxed in r²SCAN+rVV10, with a 20×20×11 mesh of k-points."}, "known_errors": ["This sort of step hasn't been checked against measurements on surfaces.", "A search with twice the effort and another seed led DFT to a form of one of the changed surfaces over 0.1 eV lower in 11 of 46 repeated cases (by up to 1.33 eV). Those repeats were made without any deeper search. On halides, slabs with 1.5 to 2.1 times the atoms changed 12 cases' energies by 0.076 eV on average (2.1% of their mean size), and by at most 0.22. VASP, on the same structures and where it found the same total moments, changed 26 cases' energies by 0.035 eV on average (1.3% of their mean size), and by at most 0.18. A finer k-mesh changed 24 cases' energies by 0.007 eV on average (0.2% of their mean size), and by at most 0.08.", "Molecules and crystals passed our check of the changes between like cases, against measured or tabulated enthalpies, which include the vibrations that these energies lack. r²SCAN+rVV10's mean errors, with their shares of the enthalpies' mean size, were 0.17 eV (5%) for 19 sublimations of halides, 0.10 eV (9%) for 13 gaseous dimers and adducts, 0.31 eV (33%) for 9 gas reactions that each exchange two to four F for Cl (half of it from InF₃ alone) and 0.33 eV (35%) for 4 reactions that form gaseous acetylacetonates. In the first two groups its values mostly lie above the enthalpies. On r²SCAN+rVV10's structures the four shares were 4, 8, 50 and 52% in HSE06-D3(BJ); 11, 10, 39 and 46% in rev-vdW-DF2; 43, 42, 41 and 53% in RPBE; 4, 5, 35 and 24% in ωB97M-V.", "Energies are electronic ones, extrapolated to no smearing, with no zero-point, thermal or entropy terms and no spin–orbit coupling. They hold for this slab and coverage, and the slab's size wasn't varied for this case.", "These are differences between minima. No barrier was calculated, nor any decomposition of the ligands, and each gas is the one written molecule, though some would condense or form larger ones."], "doubts": ["Some of these results are doubtful; see the notes after them."], "values": [{"quantity": "energy to take up the last ligand from its acid", "definition": "[the surface with 1 acac on its Ru atom] + Hacac → [the surface with 2 acac on its Ru atom] + 0.5 H₂", "eV": {"r²SCAN+rVV10": -2.16, "rev-vdW-DF2": -1.73, "RPBE": 1.19}, "agreement": "The 2 methods with dispersion agree on the sign, and span 0.43 eV, or 20% of r²SCAN+rVV10's value. RPBE, without dispersion, has the opposite sign to r²SCAN+rVV10."}, {"quantity": "energy for the atom to leave with its ligands", "definition": "[the surface with 2 acac on its Ru atom] → [the surface without its Ru atom] + Ru(acac)₂", "eV": {"r²SCAN+rVV10": 4.58, "rev-vdW-DF2": 4.18, "RPBE": 0.25}, "agreement": "The 2 methods with dispersion agree on the sign, and span 0.40 eV, or 9% of r²SCAN+rVV10's value. RPBE, without dispersion, has the same sign as r²SCAN+rVV10."}, {"quantity": "energy of the whole removal from this site", "definition": "[the starting surface] + 2 Hacac → [the surface without its Ru atom] + Ru(acac)₂ + H₂", "eV": {"r²SCAN+rVV10": 0.56, "rev-vdW-DF2": 0.85, "RPBE": 0.79}, "agreement": "The 2 methods with dispersion agree on the sign, and span 0.29 eV, or 52% of r²SCAN+rVV10's value. RPBE, without dispersion, has the same sign as r²SCAN+rVV10."}, {"quantity": "energy of the whole removal from the bulk crystal", "definition": "[one Ru atom's share of the bulk crystal] + 2 Hacac → Ru(acac)₂ + H₂", "eV": {"r²SCAN+rVV10": 2.29, "rev-vdW-DF2": 2.58, "RPBE": 2.38}, "agreement": "The 2 methods with dispersion agree on the sign, and span 0.29 eV, or 13% of r²SCAN+rVV10's value. RPBE, without dispersion, has the same sign as r²SCAN+rVV10."}], "notes": ["In rev-vdW-DF2 the atoms' moments differ much from r²SCAN+rVV10's in the starting surface and the surface with 2 acac on its Ru atom.", "In RPBE the atoms' moments differ much from r²SCAN+rVV10's in the starting surface."], "states": {"about": "All of these are r²SCAN+rVV10's, unless a key names another method. An atom's number is its place in the cell, and a bonded neighbour is any atom within about 1.3 times the sum of the covalent radii. Atoms' moments are Hirshfeld's. Where a molecule has no bound empty level, its LUMO is a state of its box. A d band's centre is taken from 10 eV below the Fermi level to 5 eV above. The dipole is the whole cell's, and is positive where its positive end is on top. Numbers differ from state to state. Positions are those of the reacting atom, its ligands and their bonded neighbours, or of the atoms around a vacancy, with the vacuum along +z.", "each": [{"state": "the starting surface", "formula": "Ru₇₆", "bonded_neighbours_Å": {"Ru76": "Ru69 2.41, Ru64 2.41, Ru68 2.41"}, "bonds_that_tie_it_to_the_surface_Å": {"Ru76": [2.41, 2.41, 2.41]}, "bader_charges_e": {"Ru76": 0.0}, "moments_muB": {"cell": 2.05, "Ru76": 1.57}, "work_function_eV": 4.77, "d_band_centres_from_the_fermi_level_eV": {"Ru76": -1.47}, "dipole_e_Å": 0.26, "positions_Å": "Ru64 10.79 4.57 10.15; Ru68 9.35 7.06 10.15; Ru69 12.23 7.06 10.15; Ru76 10.79 6.23 11.90"}, {"state": "the surface with 1 acac on its Ru atom", "formula": "Ru₇₆C₅H₇O₂", "other_starts_relaxed_by_dft_lie_higher_by_eV": [0.0, 0.0, 0.05], "bonded_neighbours_Å": {"Ru76": "O77 1.99, O83 2.00, Ru68 2.35, Ru69 2.35, Ru64 2.63"}, "bonds_that_tie_it_to_the_surface_Å": {"Ru76": [2.35, 2.35, 2.63]}, "ligands'_bonds_to_metal_atoms_Å": ["acac: O77–Ru64 2.30, O77–Ru76 1.99, O83–Ru76 2.00"], "rise_from_its_starting_place_Å": 0.0, "bader_charges_e": {"Ru76": 0.52, "O77": -1.18, "O83": -1.16, "sum over the ligands": -0.57}, "work_function_eV": 4.03, "d_band_centres_from_the_fermi_level_eV": {"Ru76": -1.57}, "dipole_e_Å": 0.91}, {"state": "the surface with 2 acac on its Ru atom", "formula": "Ru₇₆C₁₀H₁₄O₄", "other_starts_relaxed_by_dft_lie_higher_by_eV": [0.01, 0.01, 0.24], "bonded_neighbours_Å": {"Ru76": "O77 2.01, O83 2.04, O97 2.07, O91 2.07, Ru64 2.55, Ru69 2.61, Ru68 3.06"}, "bonds_that_tie_it_to_the_surface_Å": {"Ru76": [2.55, 2.61, 3.06]}, "ligands'_bonds_to_metal_atoms_Å": ["acac: O77–Ru76 2.01, C80–Ru63 2.31, C81–Ru63 2.39, O83–Ru68 2.20, O83–Ru76 2.04", "acac: O91–Ru65 2.24, O91–Ru76 2.07, C94–Ru70 2.31, C95–Ru74 2.19, O97–Ru69 2.11, O97–Ru76 2.07"], "rise_from_its_starting_place_Å": 0.34, "bader_charges_e": {"Ru76": 0.99, "O77": -1.16, "O83": -1.12, "O91": -1.13, "O97": -1.06, "sum over the ligands": -2.07}, "moments_muB": {"cell": 0.94, "Ru76": 0.68, "O77": 0.0, "O83": 0.02, "O91": 0.02, "O97": 0.01}, "work_function_eV": 3.88, "d_band_centres_from_the_fermi_level_eV": {"Ru76": -1.27}, "dipole_e_Å": 1.08, "positions_Å": "Ru63 8.09 4.64 10.23; Ru64 10.83 4.64 10.07; Ru65 13.47 4.67 10.15; Ru68 9.40 7.01 10.12; Ru69 12.09 7.05 10.03; Ru70 14.84 6.99 10.15; Ru74 13.50 9.31 10.14; Ru76 11.31 5.89 12.24; O77 10.74 4.11 12.97; C78 9.56 3.64 12.94; C79 9.37 2.29 13.56; C80 8.40 4.36 12.50; C81 8.31 5.78 12.32; C82 7.09 6.48 12.83; O83 9.39 6.59 12.28; H84 9.28 2.42 14.65; H85 10.25 1.66 13.37; H86 8.48 1.79 13.19; H87 7.47 3.88 12.77; H88 7.30 6.86 13.83; H89 6.22 5.83 12.86; H90 6.85 7.40 12.25; O91 13.28 5.29 12.29; C92 14.31 6.15 12.39; C93 15.52 5.51 13.02; C94 14.26 7.56 12.32; C95 13.12 8.49 12.14; C96 13.02 9.58 13.19; O97 11.87 7.86 11.96; H98 15.27 5.25 14.06; H99 16.39 6.16 13.01; H100 15.76 4.55 12.53; H101 15.14 8.05 12.72; H102 13.95 10.14 13.25; H103 12.81 9.14 14.17; H104 12.21 10.27 12.93"}, {"state": "Hacac", "formula": "C₅H₈O₂", "bonded_neighbours_Å": {"H1": "O8 1.03"}, "bader_charges_e": {"H1": 0.65, "O8": -1.2}}, {"state": "H₂", "formula": "H₂", "bonded_neighbours_Å": {"H1": "H2 0.74"}, "bader_charges_e": {"H1": 0.0, "H2": 0.0}}, {"state": "the surface without its Ru atom", "formula": "Ru₇₅", "work_function_eV": 5.07, "dipole_e_Å": 0.0}, {"state": "Ru(acac)₂", "formula": "RuC₁₀H₁₄O₄", "other_starts_relaxed_by_dft_lie_higher_by_eV": [0.82, 1.25, 1.25], "bonded_neighbours_Å": {"Ru1": "O22 1.97, O2 1.97, O8 1.97, O16 1.97"}, "bader_charges_e": {"Ru1": 1.27, "O2": -1.17, "O8": -1.17, "O16": -1.17, "O22": -1.17}, "moments_muB": {"molecule": 2.0, "Ru1": 1.74}, "homo_lumo_gap_eV": {"r²SCAN+rVV10": 1.11}, "positions_Å": "Ru1 10.05 9.48 11.01; O2 8.51 8.31 11.40; C3 7.79 8.27 12.46; C4 6.69 7.26 12.43; C5 7.97 9.10 13.57; C6 8.97 10.07 13.68; C7 9.09 10.91 14.91; O8 9.84 10.32 12.77; H9 6.10 7.27 13.34; H10 7.11 6.27 12.28; H11 6.03 7.46 11.57; H12 7.30 8.98 14.40; H13 10.09 10.80 15.33; H14 8.35 10.64 15.66; H15 8.97 11.96 14.65; O16 11.58 10.64 10.61; C17 12.29 10.69 9.55; C18 13.39 11.70 9.58; C19 12.09 9.88 8.43; C20 11.10 8.90 8.32; C21 10.97 8.08 7.08; O22 10.25 8.64 9.24; H23 13.93 11.75 8.63; H24 14.10 11.45 10.37; H25 12.98 12.69 9.82; H26 12.76 10.01 7.59; H27 11.08 7.02 7.34; H28 11.71 8.34 6.33; H29 9.97 8.20 6.67"}]}, "notes_on_the_results": {"doubts": ["The program warned of the electronic state or energy of the surface with 1 acac on its Ru atom (unconfirmed state)."]}, "run_times": ["r²SCAN+rVV10 relaxation in our DFT code, with the learned potential PET-MAD choosing the steps, 9 runs (76 to 104 atoms): 628 to 2,790 s each on 32 vCPUs (AMD EPYC, Intel Xeon).", "r²SCAN+rVV10 single point in our DFT code, with a search for lower electronic states, 9 runs (76 to 104 atoms): 625 to 2,256 s each on 32 vCPUs (AMD EPYC, Intel Xeon).", "rev-vdW-DF2 single point in our DFT code, with a search for lower electronic states, 2 runs (76 to 104 atoms): 270 to 704 s each on 32 vCPUs (AMD EPYC, Intel Xeon).", "RPBE single point in our DFT code, with a search for lower electronic states, 2 runs (76 to 104 atoms): 282 to 447 s each on 32 vCPUs (AMD EPYC).", "search for low forms with the learned potential PET-MAD and D3(BJ), 3 runs (75 to 104 atoms): 1,035 to 3,083 s each on 16 vCPUs (AMD EPYC).", "anneals by molecular dynamics, and relaxations with a learned potential, and not DFT, 3 runs (75 to 104 atoms): 107 to 162 s each on one shared H100.", "rev-vdW-DF2 single point in our DFT code, with a search for lower electronic states, 2 runs (75 to 90 atoms): 595 to 955 s each on 16 vCPUs (AMD EPYC).", "RPBE single point in our DFT code, with a search for lower electronic states, 2 runs (75 to 90 atoms): 503 to 804 s each on 16 vCPUs (AMD EPYC).", "search for a molecule's low forms with the learned potential OrbMol-v2, 3 runs (2 to 29 atoms): 16 to 628 s each on 8 vCPUs (AMD EPYC).", "r²SCAN+rVV10 relaxation of a molecule in our DFT code, with the learned potential OrbMol-v2 choosing the steps, 7 runs (2 to 29 atoms): 10 to 879 s each on 16 vCPUs (AMD EPYC).", "r²SCAN+rVV10 single point of a molecule in our DFT code, with a search for lower electronic states, 2 runs (2 to 15 atoms): 37 to 48 s each on 8 vCPUs (AMD EPYC).", "rev-vdW-DF2 single point of a molecule in our DFT code, with a search for lower electronic states, 2 runs (2 to 15 atoms): 16 to 30 s each on 8 vCPUs (AMD EPYC).", "RPBE single point of a molecule in our DFT code, with a search for lower electronic states, 2 runs (2 to 15 atoms): 8 to 18 s each on 8 vCPUs (AMD EPYC).", "r²SCAN+rVV10 relaxation in our DFT code, with the learned potential PET-MAD choosing the steps (75 atoms): 186 s on 16 vCPUs (AMD EPYC).", "r²SCAN+rVV10 single point in our DFT code, with a search for lower electronic states (75 atoms): 2,138 s on 16 vCPUs (AMD EPYC).", "r²SCAN+rVV10 single point of a molecule in our DFT code, with a search for lower electronic states, 4 runs (29 atoms): 232 to 389 s each on 16 vCPUs (AMD EPYC).", "rev-vdW-DF2 single point of a molecule in our DFT code, with a search for lower electronic states (29 atoms): 123 s on 16 vCPUs (AMD EPYC).", "RPBE single point of a molecule in our DFT code, with a search for lower electronic states (29 atoms): 89 s on 16 vCPUs (AMD EPYC).", "r²SCAN+rVV10 single point of the bulk crystal in our DFT code, with a search for lower electronic states (2 atoms): 7 s on 16 vCPUs (AMD EPYC).", "rev-vdW-DF2 single point of the bulk crystal in our DFT code, with a search for lower electronic states (2 atoms): 6 s on 16 vCPUs (AMD EPYC).", "RPBE single point of the bulk crystal in our DFT code, with a search for lower electronic states (2 atoms): 5 s on 16 vCPUs (AMD EPYC)."]}